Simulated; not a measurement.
{"material": "amorphous Ba₀.₇Nb₀.₃O₁.₄₅ on GaN", "family": "amorphous insulators on GaN and silicon carbide", "design": {"channel": "GaN", "host": "Ba", "guest": "Nb", "share": 0.3, "nitrogen": 0}, "what": "one periodic stack of partly crystallised Ba₀.₇Nb₀.₃O₁.₄₅ and GaN(0001), with two interfaces", "formula": "Ba28Ga120Nb12H18N120O67", "method": "Quenched from the melt with the learned potential PET-MAD, and partly relaxed in r²SCAN with the channel's inner planes held. The barriers use this stack's line-up, HSE06 edges for the channel, and dielectric-dependent PBE0 edges for the vibrating glass. The channel is two mirrored halves, whose backs are capped with hydrogen and face each other across a gap.", "check_against_measurements": {"summary": "Barriers for holes were compared with 18 photoemission values from three groups, mostly of simple oxides on GaN. A change of insulator within one group's values was 0.63 eV off, against 1.03 eV for predicting no change, but among the metal oxides alone it was hardly better than predicting no change. Barriers for electrons failed the same check (1.6 eV off, no better than no change), and oxynitrides, the interface's own dipole and the other properties are unchecked.", "properties": {"barrier for holes": {"bar": "missed, with an error in a change of 0.63 eV, where 0.5 was allowed and predicting no change gives 1.03", "least_change_taken_as_resolved": "0.65 eV"}}, "failed": {"barrier for electrons": "an error in a change of 1.63 eV, against a bar of 0.50 and 1.60 for predicting no change"}}, "known_limit": "Against 12 measured cases on GaN and SiC, ten of this method's conduction edges were within about 0.8 eV, as often high as low. MgO's was about 3 eV too low, and that of an oxide of Al and Ti 1.5 eV too high. So a change in the barrier for electrons between insulators was no better than predicting none.", "caveats": ["By our own rule, a cell is partly crystallised if its cations' strongest Bragg peak is over half a perfect crystal's. Glassy ones have 0.15 to 0.4 of it, and some lie between.", "The hybrid's gaps of these glasses can miss those of real films by about 2 eV either way. Silica's is 9.9 eV against a measured 8.9 (Afanas'ev and Stesmans, 2000), and MgO's barriers on GaN are 2.3 eV for holes and 0.1 for electrons, against a measured 1.2 and 2.8 (Supardan and colleagues, 2019)."], "quench_ps": 13.8, "partly_crystallised": true, "strongest_bragg_peak_of_the_cations": 0.506, "barriers_ev": {"electrons": 1.011, "holes": 0.911}, "r2scan_gap_at_one_k_point_ev": 2.148, "largest_force_left_ev_angstrom": 0.197, "structure_from_learned_potential": {"lattice_angstrom": [[9.567, 5.524, 0.0], [-9.567, 5.524, 0.0], [0.0, 0.0, 52.373]], "sites_fractional": [["Ga", 0.973, 0.4851, 0.5358], ["Ga", 0.168, 0.8352, 0.5362], ["Ga", 0.0038, 0.0092, 0.536], ["Ga", 0.1431, 0.3218, 0.5334], ["Ga", 0.3287, 0.6622, 0.529], ["Ga", 0.3431, 0.1704, 0.5384], ["Ga", 0.4951, 0.5017, 0.5392], ["Ga", 0.6766, 0.8437, 0.537], ["Ga", 0.5012, 0.9964, 0.5401], ["Ga", 0.6854, 0.336, 0.5353], ["Ga", 0.8265, 0.6684, 0.5342], ["Ga", 0.8545, 0.1785, 0.534], ["N", 0.1566, 0.6599, 0.5259], ["N", 0.3365, 0.9991, 0.5249], ["N", 0.1742, 0.1698, 0.5238], ["N", 0.323, 0.4906, 0.5242], ["N", 0.4985, 0.8303, 0.5242], ["N", 0.5113, 0.3396, 0.5258], ["N", 0.6598, 0.6685, 0.5242], ["N", 0.8402, 0.0053, 0.5222], ["N", 0.6693, 0.1591, 0.5247], ["N", 0.8306, 0.5109, 0.5207], ["N", 0.0003, 0.8366, 0.5243], ["N", 0.9987, 0.3466, 0.519], ["Ga", 0.1627, 0.6653, 0.4861], ["Ga", 0.3348, 0.0008, 0.4873], ["Ga", 0.1681, 0.166, 0.4865], ["Ga", 0.3327, 0.4967, 0.4859], ["Ga", 0.5026, 0.836, 0.4863], ["Ga", 0.5019, 0.3345, 0.4876], ["Ga", 0.6651, 0.6666, 0.4868], ["Ga", 0.8344, 0.0004, 0.4857], ["Ga", 0.6665, 0.165, 0.4869], ["Ga", 0.8328, 0.501, 0.4848], ["Ga", 0.9997, 0.834, 0.4866], ["Ga", 0.9996, 0.3346, 0.4837], ["N", 0.0, 0.5, 0.4739], ["N", 0.1667, 0.8333, 0.4739], ["N", 0.0, 0.0, 0.4739], ["N", 0.1667, 0.3333, 0.4739], ["N", 0.3333, 0.6667, 0.4739], ["N", 0.3333, 0.1667, 0.4739], ["N", 0.5, 0.5, 0.4739], ["N", 0.6667, 0.8333, 0.4739], ["N", 0.5, 0.0, 0.4739], ["N", 0.6667, 0.3333, 0.4739], ["N", 0.8333, 0.6667, 0.4739], ["N", 0.8333, 0.1667, 0.4739], ["Ga", 0.0, 0.5, 0.4365], ["Ga", 0.1667, 0.8333, 0.4365], ["Ga", 0.0, 0.0, 0.4365], ["Ga", 0.1667, 0.3333, 0.4365], ["Ga", 0.3333, 0.6667, 0.4365], ["Ga", 0.3333, 0.1667, 0.4365], ["Ga", 0.5, 0.5, 0.4365], ["Ga", 0.6667, 0.8333, 0.4365], ["Ga", 0.5, 0.0, 0.4365], ["Ga", 0.6667, 0.3333, 0.4365], ["Ga", 0.8333, 0.6667, 0.4365], ["Ga", 0.8333, 0.1667, 0.4365], ["N", 0.1667, 0.6667, 0.4243], ["N", 0.3333, 1.0, 0.4243], ["N", 0.1667, 0.1667, 0.4243], ["N", 0.3333, 0.5, 0.4243], ["N", 0.5, 0.8333, 0.4243], ["N", 0.5, 0.3333, 0.4243], ["N", 0.6667, 0.6667, 0.4243], ["N", 0.8333, 1.0, 0.4243], ["N", 0.6667, 0.1667, 0.4243], ["N", 0.8333, 0.5, 0.4243], ["N", 0.0, 0.8333, 0.4243], ["N", 1.0, 0.3333, 0.4243], ["Ga", 0.1667, 0.6667, 0.387], ["Ga", 0.3333, 1.0, 0.387], ["Ga", 0.1667, 0.1667, 0.387], ["Ga", 0.3333, 0.5, 0.387], ["Ga", 0.5, 0.8333, 0.387], ["Ga", 0.5, 0.3333, 0.387], ["Ga", 0.6667, 0.6667, 0.387], ["Ga", 0.8333, 1.0, 0.387], ["Ga", 0.6667, 0.1667, 0.387], ["Ga", 0.8333, 0.5, 0.387], ["Ga", 0.0, 0.8333, 0.387], ["Ga", 1.0, 0.3333, 0.387], ["N", 0.0, 0.5, 0.3747], ["N", 0.1667, 0.8333, 0.3747], ["N", 0.0, 0.0, 0.3747], ["N", 0.1667, 0.3333, 0.3747], ["N", 0.3333, 0.6667, 0.3747], ["N", 0.3333, 0.1667, 0.3747], ["N", 0.5, 0.5, 0.3747], ["N", 0.6667, 0.8333, 0.3747], ["N", 0.5, 0.0, 0.3747], ["N", 0.6667, 0.3333, 0.3747], ["N", 0.8333, 0.6667, 0.3747], ["N", 0.8333, 0.1667, 0.3747], ["Ga", 0.0, 0.5, 0.3374], ["Ga", 0.1667, 0.8333, 0.3374], ["Ga", 0.0, 0.0, 0.3374], ["Ga", 0.1667, 0.3333, 0.3374], ["Ga", 0.3333, 0.6667, 0.3374], ["Ga", 0.3333, 0.1667, 0.3374], ["Ga", 0.5, 0.5, 0.3374], ["Ga", 0.6667, 0.8333, 0.3374], ["Ga", 0.5, 0.0, 0.3374], ["Ga", 0.6667, 0.3333, 0.3374], ["Ga", 0.8333, 0.6667, 0.3374], ["Ga", 0.8333, 0.1667, 0.3374], ["N", 0.1667, 0.6667, 0.3251], ["N", 0.3333, 1.0, 0.3251], ["N", 0.1667, 0.1667, 0.3251], ["N", 0.3333, 0.5, 0.3251], ["N", 0.5, 0.8333, 0.3251], ["N", 0.5, 0.3333, 0.3251], ["N", 0.6667, 0.6667, 0.3251], ["N", 0.8333, 1.0, 0.3251], ["N", 0.6667, 0.1667, 0.3251], ["N", 0.8333, 0.5, 0.3251], ["N", 0.0, 0.8333, 0.3251], ["N", 1.0, 0.3333, 0.3251], ["H", 0.3333, 1.0, 0.3057], ["H", 0.1667, 0.1667, 0.3057], ["H", 0.3333, 0.5, 0.3057], ["H", 0.5, 0.8333, 0.3057], ["H", 0.6667, 0.6667, 0.3057], ["H", 0.6667, 0.1667, 0.3057], ["H", 0.8333, 0.5, 0.3057], ["H", 0.0, 0.8333, 0.3057], ["H", 1.0, 0.3333, 0.3057], ["Ga", 0.997, 0.5101, 0.9983], ["Ga", 0.1732, 0.833, 0.998], ["Ga", 0.0007, 0.0012, 0.9978], ["Ga", 0.1715, 0.335, 0.0017], ["Ga", 0.3348, 0.6627, 0.9968], ["Ga", 0.3324, 0.1633, 0.0007], ["Ga", 0.5176, 0.5012, 0.0035], ["Ga", 0.6671, 0.8358, 0.9973], ["Ga", 0.5063, 0.0092, 0.9985], ["Ga", 0.6663, 0.3396, 0.0076], ["Ga", 0.8136, 0.6477, 0.0001], ["Ga", 0.84, 0.1826, 0.9969], ["N", 0.1707, 0.6665, 0.0114], ["N", 0.3358, 0.0009, 0.0122], ["N", 0.1653, 0.1631, 0.0126], ["N", 0.344, 0.5008, 0.0116], ["N", 0.5001, 0.8359, 0.0102], ["N", 0.4938, 0.3261, 0.0149], ["N", 0.6696, 0.6778, 0.0143], ["N", 0.8354, 0.0083, 0.0095], ["N", 0.6729, 0.1735, 0.0128], ["N", 0.8345, 0.5013, 0.015], ["N", 0.9933, 0.8256, 0.0086], ["N", 0.0064, 0.344, 0.0113], ["Ga", 0.1677, 0.6667, 0.0485], ["Ga", 0.3339, 0.9996, 0.0492], ["Ga", 0.166, 0.1656, 0.0496], ["Ga", 0.3345, 0.5013, 0.0493], ["Ga", 0.4998, 0.833, 0.048], ["Ga", 0.4974, 0.3318, 0.0516], ["Ga", 0.6681, 0.6697, 0.0505], ["Ga", 0.8335, 0.0011, 0.0479], ["Ga", 0.6676, 0.1651, 0.05], ["Ga", 0.8359, 0.502, 0.0513], ["Ga", 0.9995, 0.8325, 0.0479], ["Ga", 0.9998, 0.3347, 0.0487], ["N", 0.0, 0.5, 0.0618], ["N", 0.1667, 0.8333, 0.0618], ["N", 0.0, 0.0, 0.0618], ["N", 0.1667, 0.3333, 0.0618], ["N", 0.3333, 0.6667, 0.0618], ["N", 0.3333, 0.1667, 0.0618], ["N", 0.5, 0.5, 0.0618], ["N", 0.6667, 0.8333, 0.0618], ["N", 0.5, 0.0, 0.0618], ["N", 0.6667, 0.3333, 0.0618], ["N", 0.8333, 0.6667, 0.0618], ["N", 0.8333, 0.1667, 0.0618], ["Ga", 0.0, 0.5, 0.0992], ["Ga", 0.1667, 0.8333, 0.0992], ["Ga", 0.0, 0.0, 0.0992], ["Ga", 0.1667, 0.3333, 0.0992], ["Ga", 0.3333, 0.6667, 0.0992], ["Ga", 0.3333, 0.1667, 0.0992], ["Ga", 0.5, 0.5, 0.0992], ["Ga", 0.6667, 0.8333, 0.0992], ["Ga", 0.5, 0.0, 0.0992], ["Ga", 0.6667, 0.3333, 0.0992], ["Ga", 0.8333, 0.6667, 0.0992], ["Ga", 0.8333, 0.1667, 0.0992], ["N", 0.1667, 0.6667, 0.1114], ["N", 0.3333, 1.0, 0.1114], ["N", 0.1667, 0.1667, 0.1114], ["N", 0.3333, 0.5, 0.1114], ["N", 0.5, 0.8333, 0.1114], ["N", 0.5, 0.3333, 0.1114], ["N", 0.6667, 0.6667, 0.1114], ["N", 0.8333, 1.0, 0.1114], ["N", 0.6667, 0.1667, 0.1114], ["N", 0.8333, 0.5, 0.1114], ["N", 0.0, 0.8333, 0.1114], ["N", 1.0, 0.3333, 0.1114], ["Ga", 0.1667, 0.6667, 0.1488], ["Ga", 0.3333, 1.0, 0.1488], ["Ga", 0.1667, 0.1667, 0.1488], ["Ga", 0.3333, 0.5, 0.1488], ["Ga", 0.5, 0.8333, 0.1488], ["Ga", 0.5, 0.3333, 0.1488], ["Ga", 0.6667, 0.6667, 0.1488], ["Ga", 0.8333, 1.0, 0.1488], ["Ga", 0.6667, 0.1667, 0.1488], ["Ga", 0.8333, 0.5, 0.1488], ["Ga", 0.0, 0.8333, 0.1488], ["Ga", 1.0, 0.3333, 0.1488], ["N", 0.0, 0.5, 0.161], ["N", 0.1667, 0.8333, 0.161], ["N", 0.0, 0.0, 0.161], ["N", 0.1667, 0.3333, 0.161], ["N", 0.3333, 0.6667, 0.161], ["N", 0.3333, 0.1667, 0.161], ["N", 0.5, 0.5, 0.161], ["N", 0.6667, 0.8333, 0.161], ["N", 0.5, 0.0, 0.161], ["N", 0.6667, 0.3333, 0.161], ["N", 0.8333, 0.6667, 0.161], ["N", 0.8333, 0.1667, 0.161], ["Ga", 0.0, 0.5, 0.1984], ["Ga", 0.1667, 0.8333, 0.1984], ["Ga", 0.0, 0.0, 0.1984], ["Ga", 0.1667, 0.3333, 0.1984], ["Ga", 0.3333, 0.6667, 0.1984], ["Ga", 0.3333, 0.1667, 0.1984], ["Ga", 0.5, 0.5, 0.1984], ["Ga", 0.6667, 0.8333, 0.1984], ["Ga", 0.5, 0.0, 0.1984], ["Ga", 0.6667, 0.3333, 0.1984], ["Ga", 0.8333, 0.6667, 0.1984], ["Ga", 0.8333, 0.1667, 0.1984], ["N", 0.1667, 0.6667, 0.2106], ["N", 0.3333, 1.0, 0.2106], ["N", 0.1667, 0.1667, 0.2106], ["N", 0.3333, 0.5, 0.2106], ["N", 0.5, 0.8333, 0.2106], ["N", 0.5, 0.3333, 0.2106], ["N", 0.6667, 0.6667, 0.2106], ["N", 0.8333, 1.0, 0.2106], ["N", 0.6667, 0.1667, 0.2106], ["N", 0.8333, 0.5, 0.2106], ["N", 0.0, 0.8333, 0.2106], ["N", 1.0, 0.3333, 0.2106], ["H", 0.3333, 1.0, 0.2301], ["H", 0.1667, 0.1667, 0.2301], ["H", 0.3333, 0.5, 0.2301], ["H", 0.5, 0.8333, 0.2301], ["H", 0.6667, 0.6667, 0.2301], ["H", 0.6667, 0.1667, 0.2301], ["H", 0.8333, 0.5, 0.2301], ["H", 0.0, 0.8333, 0.2301], ["H", 1.0, 0.3333, 0.2301], ["O", 0.9201, 0.4879, 0.8911], ["Nb", 0.2819, 0.0172, 0.8915], ["Ba", 0.3943, 0.8603, 0.939], ["O", 0.4644, 0.5175, 0.5731], ["O", 0.4604, 0.0949, 0.7907], ["O", 0.6804, 0.7703, 0.8348], ["Nb", 0.8055, 0.5675, 0.8859], ["O", 0.1951, 0.4007, 0.7106], ["Ba", 0.0852, 0.4536, 0.9393], ["O", 0.6111, 0.0273, 0.7348], ["O", 0.4372, 0.164, 0.7323], ["O", 0.5566, 0.4225, 0.8153], ["O", 0.6115, 0.8836, 0.7896], ["Nb", 0.6058, 0.1844, 0.7232], ["O", 0.7725, 0.3546, 0.8215], ["O", 0.0064, 0.2499, 0.6318], ["O", 0.1458, 0.8163, 0.5724], ["Nb", 0.6348, 0.7125, 0.6564], ["O", 0.3984, 0.4426, 0.7449], ["O", 0.6908, 0.063, 0.8355], ["O", 0.6728, 0.81, 0.9628], ["O", 0.1962, 0.4155, 0.8785], ["O", 0.3291, 0.6322, 0.9622], ["Ba", 0.5798, 0.6112, 0.7808], ["Ba", 0.1689, 0.689, 0.8593], ["O", 0.4754, 0.5455, 0.6882], ["O", 0.0842, 0.1004, 0.7377], ["O", 0.0547, 0.2155, 0.9209], ["O", 0.2055, 0.8499, 0.9642], ["O", 0.2506, 0.8697, 0.6549], ["Ba", 0.7409, 0.1926, 0.7845], ["O", 0.1673, 0.0578, 0.9144], ["Nb", 0.5997, 0.8755, 0.8253], ["Ba", 0.9563, 0.8921, 0.8487], ["Nb", 0.1136, 0.2053, 0.7087], ["O", 0.8525, 0.2259, 0.9626], ["O", 0.2022, 0.6194, 0.7737], ["Nb", 0.9887, 0.8228, 0.5843], ["O", 0.0233, 0.9937, 0.5718], ["Ba", 0.9971, 0.7808, 0.9395], ["Nb", 0.7545, 0.5126, 0.8242], ["O", 0.3486, 0.1977, 0.9653], ["O", 0.005, 0.2298, 0.5602], ["O", 0.6547, 0.5638, 0.645], ["Nb", 0.1594, 0.4667, 0.7944], ["O", 0.1835, 0.3236, 0.9666], ["Ba", 0.211, 0.4768, 0.6608], ["Nb", 0.4178, 0.5738, 0.7202], ["Ba", 0.66, 0.2975, 0.9444], ["O", 0.0172, 0.3231, 0.7759], ["Nb", 0.164, 0.2425, 0.8894], ["O", 0.7224, 0.848, 0.6312], ["O", 0.832, 0.664, 0.5706], ["O", 0.4156, 0.772, 0.8351], ["Ba", 0.3266, 0.2192, 0.7706], ["O", 0.0185, 0.5145, 0.6774], ["O", 0.0315, 0.0263, 0.962], ["O", 0.7011, 0.5168, 0.9159], ["O", 0.5447, 0.0576, 0.9651], ["Ba", 0.4878, 0.1622, 0.8367], ["O", 0.8266, 0.3696, 0.561], ["O", 0.2134, 0.8339, 0.9037], ["O", 0.458, 0.7016, 0.6497], ["O", 0.0969, 0.4784, 0.8265], ["O", 0.3603, 0.184, 0.5726], ["Ba", 0.4265, 0.8783, 0.68], ["O", 0.6578, 0.4815, 0.8612], ["Ba", 0.397, 0.8734, 0.7657], ["O", 0.8944, 0.7604, 0.8906], ["O", 0.4662, 0.0959, 0.8997], ["Ba", 0.8198, 0.0269, 0.9372], ["Ba", 0.3737, 0.0378, 0.6099], ["O", 0.0046, 0.127, 0.8699], ["Ba", 0.0452, 0.4974, 0.7301], ["O", 0.3208, 0.3338, 0.9211], ["Ba", 0.4653, 0.3087, 0.6683], ["Ba", 0.0078, 0.7209, 0.663], ["Ba", 0.8259, 0.2811, 0.6595], ["Ba", 0.5219, 0.5678, 0.9418], ["O", 0.3648, 0.2643, 0.6266], ["O", 0.5035, 0.9775, 0.5745], ["O", 0.7627, 0.3345, 0.7374], ["Ba", 0.4276, 0.493, 0.8486], ["O", 0.8081, 0.6267, 0.7964], ["O", 0.3214, 0.6768, 0.7162], ["O", 0.9975, 0.8319, 0.6188], ["O", 0.9534, 0.5426, 0.9659], ["Nb", 0.2047, 0.1964, 0.9454], ["Ba", 0.9135, 0.2983, 0.8573], ["Ba", 0.7905, 0.9351, 0.7267], ["O", 0.1978, 0.1675, 0.6823], ["O", 0.9117, 0.6348, 0.8468], ["Ba", 0.5154, 0.7546, 0.5955], ["O", 0.7642, 0.8164, 0.6824], ["O", 0.6005, 0.173, 0.6876], ["Ba", 0.9788, 0.0326, 0.6486], ["O", 0.7151, 0.8881, 0.5701], ["O", 0.6519, 0.2304, 0.6227], ["O", 0.9367, 0.1454, 0.6952], ["O", 0.2411, 0.9562, 0.857], ["Ba", 0.615, 0.4176, 0.6004], ["O", 0.3021, 0.2159, 0.8723], ["Ba", 0.2212, 0.2826, 0.5932], ["O", 0.3137, 0.4431, 0.8], ["O", 0.6517, 0.5059, 0.9771], ["O", 0.5754, 0.7156, 0.7363], ["Ba", 0.785, 0.1481, 0.5932]]}, "structure_after_r2scan": {"lattice_angstrom": [[9.567, 5.524, 0.0], [-9.567, 5.524, 0.0], [0.0, 0.0, 52.373]], "sites_fractional": [["Ga", 0.974, 0.4856, 0.5358], ["Ga", 0.1684, 0.8351, 0.5361], ["Ga", 0.0043, 0.0075, 0.5361], ["Ga", 0.1439, 0.323, 0.5335], ["Ga", 0.3299, 0.6625, 0.5295], ["Ga", 0.3435, 0.1713, 0.5387], ["Ga", 0.4948, 0.5015, 0.539], ["Ga", 0.6767, 0.8437, 0.5377], ["Ga", 0.5012, 0.9961, 0.5399], ["Ga", 0.6864, 0.3375, 0.5356], ["Ga", 0.8276, 0.6684, 0.5351], ["Ga", 0.8548, 0.1776, 0.5338], ["N", 0.1579, 0.6603, 0.5259], ["N", 0.3368, 1.0, 0.5249], ["N", 0.1738, 0.1699, 0.524], ["N", 0.3232, 0.4909, 0.524], ["N", 0.4995, 0.8305, 0.5242], ["N", 0.5118, 0.3397, 0.5258], ["N", 0.6613, 0.669, 0.5246], ["N", 0.8408, 0.0047, 0.5224], ["N", 0.6709, 0.1607, 0.5248], ["N", 0.8314, 0.5116, 0.5209], ["N", 0.0006, 0.836, 0.5243], ["N", 0.9987, 0.3464, 0.5189], ["Ga", 0.1627, 0.6651, 0.4863], ["Ga", 0.3348, 0.001, 0.4873], ["Ga", 0.1681, 0.166, 0.4866], ["Ga", 0.3326, 0.4968, 0.4859], ["Ga", 0.5027, 0.8359, 0.4864], ["Ga", 0.5021, 0.3346, 0.4877], ["Ga", 0.6656, 0.6667, 0.4871], ["Ga", 0.8344, 0.0002, 0.4859], ["Ga", 0.6667, 0.1653, 0.487], ["Ga", 0.8329, 0.5013, 0.485], ["Ga", 0.9995, 0.8336, 0.4867], ["Ga", 0.9996, 0.3347, 0.4837], ["N", 0.0, 0.5, 0.4739], ["N", 0.1667, 0.8333, 0.4739], ["N", 0.0, 0.0, 0.4739], ["N", 0.1667, 0.3333, 0.4739], ["N", 0.3333, 0.6667, 0.4739], ["N", 0.3333, 0.1667, 0.4739], ["N", 0.5, 0.5, 0.4739], ["N", 0.6667, 0.8333, 0.4739], ["N", 0.5, 0.0, 0.4739], ["N", 0.6667, 0.3333, 0.4739], ["N", 0.8333, 0.6667, 0.4739], ["N", 0.8333, 0.1667, 0.4739], ["Ga", 0.0, 0.5, 0.4365], ["Ga", 0.1667, 0.8333, 0.4365], ["Ga", 0.0, 0.0, 0.4365], ["Ga", 0.1667, 0.3333, 0.4365], ["Ga", 0.3333, 0.6667, 0.4365], ["Ga", 0.3333, 0.1667, 0.4365], ["Ga", 0.5, 0.5, 0.4365], ["Ga", 0.6667, 0.8333, 0.4365], ["Ga", 0.5, 0.0, 0.4365], ["Ga", 0.6667, 0.3333, 0.4365], ["Ga", 0.8333, 0.6667, 0.4365], ["Ga", 0.8333, 0.1667, 0.4365], ["N", 0.1667, 0.6667, 0.4243], ["N", 0.3333, 1.0, 0.4243], ["N", 0.1667, 0.1667, 0.4243], ["N", 0.3333, 0.5, 0.4243], ["N", 0.5, 0.8333, 0.4243], ["N", 0.5, 0.3333, 0.4243], ["N", 0.6667, 0.6667, 0.4243], ["N", 0.8333, 1.0, 0.4243], ["N", 0.6667, 0.1667, 0.4243], ["N", 0.8333, 0.5, 0.4243], ["N", 0.0, 0.8333, 0.4243], ["N", 1.0, 0.3333, 0.4243], ["Ga", 0.1667, 0.6667, 0.387], ["Ga", 0.3333, 1.0, 0.387], ["Ga", 0.1667, 0.1667, 0.387], ["Ga", 0.3333, 0.5, 0.387], ["Ga", 0.5, 0.8333, 0.387], ["Ga", 0.5, 0.3333, 0.387], ["Ga", 0.6667, 0.6667, 0.387], ["Ga", 0.8333, 1.0, 0.387], ["Ga", 0.6667, 0.1667, 0.387], ["Ga", 0.8333, 0.5, 0.387], ["Ga", 0.0, 0.8333, 0.387], ["Ga", 1.0, 0.3333, 0.387], ["N", 0.0, 0.5, 0.3747], ["N", 0.1667, 0.8333, 0.3747], ["N", 0.0, 0.0, 0.3747], ["N", 0.1667, 0.3333, 0.3747], ["N", 0.3333, 0.6667, 0.3747], ["N", 0.3333, 0.1667, 0.3747], ["N", 0.5, 0.5, 0.3747], ["N", 0.6667, 0.8333, 0.3747], ["N", 0.5, 0.0, 0.3747], ["N", 0.6667, 0.3333, 0.3747], ["N", 0.8333, 0.6667, 0.3747], ["N", 0.8333, 0.1667, 0.3747], ["Ga", 0.0, 0.5, 0.3374], ["Ga", 0.1667, 0.8333, 0.3374], ["Ga", 0.0, 0.0, 0.3374], ["Ga", 0.1667, 0.3333, 0.3374], ["Ga", 0.3333, 0.6667, 0.3374], ["Ga", 0.3333, 0.1667, 0.3374], ["Ga", 0.5, 0.5, 0.3374], ["Ga", 0.6667, 0.8333, 0.3374], ["Ga", 0.5, 0.0, 0.3374], ["Ga", 0.6667, 0.3333, 0.3374], ["Ga", 0.8333, 0.6667, 0.3374], ["Ga", 0.8333, 0.1667, 0.3374], ["N", 0.1667, 0.6667, 0.3251], ["N", 0.3333, 1.0, 0.3251], ["N", 0.1667, 0.1667, 0.3251], ["N", 0.3333, 0.5, 0.3251], ["N", 0.5, 0.8333, 0.3251], ["N", 0.5, 0.3333, 0.3251], ["N", 0.6667, 0.6667, 0.3251], ["N", 0.8333, 1.0, 0.3251], ["N", 0.6667, 0.1667, 0.3251], ["N", 0.8333, 0.5, 0.3251], ["N", 0.0, 0.8333, 0.3251], ["N", 1.0, 0.3333, 0.3251], ["H", 0.3333, 1.0, 0.3057], ["H", 0.1667, 0.1667, 0.3057], ["H", 0.3333, 0.5, 0.3057], ["H", 0.5, 0.8333, 0.3057], ["H", 0.6667, 0.6667, 0.3057], ["H", 0.6667, 0.1667, 0.3057], ["H", 0.8333, 0.5, 0.3057], ["H", 0.0, 0.8333, 0.3057], ["H", 1.0, 0.3333, 0.3057], ["Ga", 0.9954, 0.5062, 0.9979], ["Ga", 0.1736, 0.8324, 0.9981], ["Ga", 0.9982, 0.0011, 0.9985], ["Ga", 0.1705, 0.3324, 0.0009], ["Ga", 0.3326, 0.6606, 0.9964], ["Ga", 0.3293, 0.1599, 0.0008], ["Ga", 0.5143, 0.4919, 0.0034], ["Ga", 0.6635, 0.8268, 0.9976], ["Ga", 0.5085, 0.0068, 0.9974], ["Ga", 0.6604, 0.3471, 0.0043], ["Ga", 0.8284, 0.6617, 0.0053], ["Ga", 0.838, 0.1802, 0.9974], ["N", 0.1685, 0.6642, 0.0112], ["N", 0.3374, 0.9985, 0.0117], ["N", 0.1634, 0.1618, 0.0127], ["N", 0.3433, 0.4991, 0.011], ["N", 0.4994, 0.8325, 0.0101], ["N", 0.4867, 0.3192, 0.0162], ["N", 0.6675, 0.6687, 0.0143], ["N", 0.8304, 0.0031, 0.0098], ["N", 0.6707, 0.1787, 0.0114], ["N", 0.8341, 0.5013, 0.0148], ["N", 0.9998, 0.8323, 0.0104], ["N", 0.0063, 0.3419, 0.0113], ["Ga", 0.1672, 0.6661, 0.0484], ["Ga", 0.3347, 0.9998, 0.0489], ["Ga", 0.1665, 0.1661, 0.0496], ["Ga", 0.3343, 0.5008, 0.0489], ["Ga", 0.4992, 0.8329, 0.0479], ["Ga", 0.4975, 0.331, 0.0519], ["Ga", 0.6662, 0.6682, 0.0509], ["Ga", 0.8326, 0.0006, 0.048], ["Ga", 0.667, 0.1669, 0.0489], ["Ga", 0.8348, 0.4997, 0.0513], ["Ga", 0.0021, 0.8351, 0.0491], ["Ga", 0.0003, 0.3347, 0.0487], ["N", 0.0, 0.5, 0.0618], ["N", 0.1667, 0.8333, 0.0618], ["N", 0.0, 0.0, 0.0618], ["N", 0.1667, 0.3333, 0.0618], ["N", 0.3333, 0.6667, 0.0618], ["N", 0.3333, 0.1667, 0.0618], ["N", 0.5, 0.5, 0.0618], ["N", 0.6667, 0.8333, 0.0618], ["N", 0.5, 0.0, 0.0618], ["N", 0.6667, 0.3333, 0.0618], ["N", 0.8333, 0.6667, 0.0618], ["N", 0.8333, 0.1667, 0.0618], ["Ga", 0.0, 0.5, 0.0992], ["Ga", 0.1667, 0.8333, 0.0992], ["Ga", 0.0, 0.0, 0.0992], ["Ga", 0.1667, 0.3333, 0.0992], ["Ga", 0.3333, 0.6667, 0.0992], ["Ga", 0.3333, 0.1667, 0.0992], ["Ga", 0.5, 0.5, 0.0992], ["Ga", 0.6667, 0.8333, 0.0992], ["Ga", 0.5, 0.0, 0.0992], ["Ga", 0.6667, 0.3333, 0.0992], ["Ga", 0.8333, 0.6667, 0.0992], ["Ga", 0.8333, 0.1667, 0.0992], ["N", 0.1667, 0.6667, 0.1114], ["N", 0.3333, 1.0, 0.1114], ["N", 0.1667, 0.1667, 0.1114], ["N", 0.3333, 0.5, 0.1114], ["N", 0.5, 0.8333, 0.1114], ["N", 0.5, 0.3333, 0.1114], ["N", 0.6667, 0.6667, 0.1114], ["N", 0.8333, 1.0, 0.1114], ["N", 0.6667, 0.1667, 0.1114], ["N", 0.8333, 0.5, 0.1114], ["N", 0.0, 0.8333, 0.1114], ["N", 1.0, 0.3333, 0.1114], ["Ga", 0.1667, 0.6667, 0.1488], ["Ga", 0.3333, 1.0, 0.1488], ["Ga", 0.1667, 0.1667, 0.1488], ["Ga", 0.3333, 0.5, 0.1488], ["Ga", 0.5, 0.8333, 0.1488], ["Ga", 0.5, 0.3333, 0.1488], ["Ga", 0.6667, 0.6667, 0.1488], ["Ga", 0.8333, 1.0, 0.1488], ["Ga", 0.6667, 0.1667, 0.1488], ["Ga", 0.8333, 0.5, 0.1488], ["Ga", 0.0, 0.8333, 0.1488], ["Ga", 1.0, 0.3333, 0.1488], ["N", 0.0, 0.5, 0.161], ["N", 0.1667, 0.8333, 0.161], ["N", 0.0, 0.0, 0.161], ["N", 0.1667, 0.3333, 0.161], ["N", 0.3333, 0.6667, 0.161], ["N", 0.3333, 0.1667, 0.161], ["N", 0.5, 0.5, 0.161], ["N", 0.6667, 0.8333, 0.161], ["N", 0.5, 0.0, 0.161], ["N", 0.6667, 0.3333, 0.161], ["N", 0.8333, 0.6667, 0.161], ["N", 0.8333, 0.1667, 0.161], ["Ga", 0.0, 0.5, 0.1984], ["Ga", 0.1667, 0.8333, 0.1984], ["Ga", 0.0, 0.0, 0.1984], ["Ga", 0.1667, 0.3333, 0.1984], ["Ga", 0.3333, 0.6667, 0.1984], ["Ga", 0.3333, 0.1667, 0.1984], ["Ga", 0.5, 0.5, 0.1984], ["Ga", 0.6667, 0.8333, 0.1984], ["Ga", 0.5, 0.0, 0.1984], ["Ga", 0.6667, 0.3333, 0.1984], ["Ga", 0.8333, 0.6667, 0.1984], ["Ga", 0.8333, 0.1667, 0.1984], ["N", 0.1667, 0.6667, 0.2106], ["N", 0.3333, 1.0, 0.2106], ["N", 0.1667, 0.1667, 0.2106], ["N", 0.3333, 0.5, 0.2106], ["N", 0.5, 0.8333, 0.2106], ["N", 0.5, 0.3333, 0.2106], ["N", 0.6667, 0.6667, 0.2106], ["N", 0.8333, 1.0, 0.2106], ["N", 0.6667, 0.1667, 0.2106], ["N", 0.8333, 0.5, 0.2106], ["N", 0.0, 0.8333, 0.2106], ["N", 1.0, 0.3333, 0.2106], ["H", 0.3333, 1.0, 0.2301], ["H", 0.1667, 0.1667, 0.2301], ["H", 0.3333, 0.5, 0.2301], ["H", 0.5, 0.8333, 0.2301], ["H", 0.6667, 0.6667, 0.2301], ["H", 0.6667, 0.1667, 0.2301], ["H", 0.8333, 0.5, 0.2301], ["H", 0.0, 0.8333, 0.2301], ["H", 1.0, 0.3333, 0.2301], ["O", 0.8607, 0.421, 0.8982], ["Nb", 0.2333, 0.9722, 0.8884], ["Ba", 0.3676, 0.8485, 0.9371], ["O", 0.4592, 0.5155, 0.5727], ["O", 0.4441, 0.049, 0.7877], ["O", 0.6111, 0.7124, 0.8394], ["Nb", 0.7621, 0.5115, 0.8878], ["O", 0.2062, 0.3529, 0.7074], ["Ba", 0.0717, 0.4316, 0.9377], ["O", 0.5911, 0.9852, 0.7334], ["O", 0.4517, 0.1623, 0.7269], ["O", 0.5229, 0.3642, 0.8148], ["O", 0.5837, 0.8357, 0.7905], ["Nb", 0.6119, 0.1555, 0.7214], ["O", 0.7437, 0.3076, 0.8202], ["O", 0.9713, 0.2317, 0.6321], ["O", 0.1481, 0.8185, 0.5722], ["Nb", 0.6279, 0.6575, 0.6572], ["O", 0.3859, 0.4069, 0.7467], ["O", 0.6716, 0.0231, 0.8354], ["O", 0.6697, 0.7824, 0.9641], ["O", 0.1505, 0.3664, 0.8779], ["O", 0.3198, 0.6289, 0.9618], ["Ba", 0.556, 0.5739, 0.7833], ["Ba", 0.1365, 0.6483, 0.8585], ["O", 0.4809, 0.503, 0.6876], ["O", 0.0843, 0.0517, 0.7361], ["O", 0.026, 0.1833, 0.9219], ["O", 0.1874, 0.8424, 0.9639], ["O", 0.3203, 0.9004, 0.6546], ["Ba", 0.7221, 0.1466, 0.7842], ["O", 0.14, 0.0266, 0.9146], ["Nb", 0.5611, 0.837, 0.8261], ["Ba", 0.8947, 0.8263, 0.8493], ["Nb", 0.1093, 0.1553, 0.7071], ["O", 0.8545, 0.2165, 0.9632], ["O", 0.1716, 0.5672, 0.7718], ["Nb", 0.9943, 0.8254, 0.5854], ["O", 0.024, 0.9929, 0.5719], ["Ba", 0.9715, 0.761, 0.9402], ["Nb", 0.7149, 0.4564, 0.8267], ["O", 0.332, 0.1771, 0.9651], ["O", 0.0051, 0.2331, 0.5604], ["O", 0.6763, 0.5193, 0.651], ["Nb", 0.1319, 0.4194, 0.794], ["O", 0.1818, 0.3148, 0.9658], ["Ba", 0.218, 0.4323, 0.6587], ["Nb", 0.4255, 0.5329, 0.7201], ["Ba", 0.6768, 0.2949, 0.9449], ["O", 0.9969, 0.2625, 0.7773], ["Nb", 0.1189, 0.1942, 0.8897], ["O", 0.7165, 0.7741, 0.6292], ["O", 0.8368, 0.6667, 0.5716], ["O", 0.3786, 0.7794, 0.8338], ["Ba", 0.3241, 0.18, 0.7688], ["O", 0.0577, 0.53, 0.6762], ["O", 0.0163, 0.0125, 0.9629], ["O", 0.6401, 0.4631, 0.9151], ["O", 0.5469, 0.0349, 0.9633], ["Ba", 0.4489, 0.0951, 0.8356], ["O", 0.8278, 0.3731, 0.5614], ["O", 0.1666, 0.7924, 0.9027], ["O", 0.4568, 0.6522, 0.6477], ["O", 0.0682, 0.4377, 0.8256], ["O", 0.3603, 0.1871, 0.5729], ["Ba", 0.4679, 0.8492, 0.6806], ["O", 0.6164, 0.4225, 0.8616], ["Ba", 0.3751, 0.8224, 0.7646], ["O", 0.8482, 0.7043, 0.8924], ["O", 0.4192, 0.0372, 0.8908], ["Ba", 0.7898, 0.0041, 0.9393], ["Ba", 0.3755, 0.0315, 0.6087], ["O", 0.9564, 0.0734, 0.8716], ["Ba", 0.0513, 0.4539, 0.7257], ["O", 0.2915, 0.3036, 0.9194], ["Ba", 0.447, 0.2468, 0.6683], ["Ba", 0.082, 0.7646, 0.6644], ["Ba", 0.8259, 0.3265, 0.6559], ["Ba", 0.4913, 0.5336, 0.9435], ["O", 0.3601, 0.2969, 0.6294], ["O", 0.5034, 0.9764, 0.5741], ["O", 0.77, 0.2953, 0.7369], ["Ba", 0.3869, 0.4287, 0.8491], ["O", 0.7806, 0.6065, 0.8049], ["O", 0.3354, 0.6399, 0.7175], ["O", 0.0251, 0.8476, 0.6196], ["O", 0.9456, 0.5227, 0.9651], ["Nb", 0.1878, 0.174, 0.9453], ["Ba", 0.8812, 0.2604, 0.8573], ["Ba", 0.7829, 0.9055, 0.7289], ["O", 0.1632, 0.0919, 0.6791], ["O", 0.8723, 0.5632, 0.8515], ["Ba", 0.5177, 0.7436, 0.5969], ["O", 0.7267, 0.7979, 0.6818], ["O", 0.628, 0.1496, 0.6862], ["Ba", 0.927, 0.0031, 0.6493], ["O", 0.715, 0.8884, 0.5708], ["O", 0.6346, 0.225, 0.6215], ["O", 0.9324, 0.1143, 0.6977], ["O", 0.174, 0.9021, 0.8549], ["Ba", 0.6012, 0.4202, 0.6022], ["O", 0.2542, 0.1663, 0.8712], ["Ba", 0.2063, 0.2672, 0.5935], ["O", 0.2921, 0.4096, 0.8014], ["O", 0.6254, 0.4617, 0.9769], ["O", 0.5901, 0.6665, 0.7358], ["Ba", 0.7784, 0.1537, 0.5923]]}, "definitions": "The barrier for holes is the channel's valence edge less the insulator's, and that for electrons is the insulator's conduction edge less the channel's. By our own rule, the glass's valence edge passes over one filled level for every 20 anions, which in oxides usually puts it 0.2 to 0.7 eV under the highest, and with nitrogen can put it further. Its conduction edge passes over up to as many empty levels that are spread over fewer than ten atoms.", "run_times": ["r²SCAN and HSE06 on the channel's crystal (4 atoms): 11 s on 16 vCPUs (Intel Xeon).", "melt, quench and vibrations of the glass with PET-MAD, 6 runs (98 atoms): 2,192 to 2,291 s each on 4 vCPUs (AMD EPYC).", "r²SCAN relaxation of the glass in the DFT code, 6 runs (98 atoms): 448 to 1,599 s each on 16 vCPUs (AMD EPYC, Intel Xeon).", "levels of the glass in the DFT code, once with HSE06 and twice with dielectric-dependent PBE0, 6 runs (98 atoms): 342 to 1,246 s each on 16 vCPUs (AMD EPYC, Intel Xeon).", "melt and quench of the insulator on the channel with PET-MAD, 10 runs (275 atoms): 850 to 1,820 s each on 16 vCPUs (AMD EPYC, Intel Xeon).", "r²SCAN relaxation of the stack in the DFT code, 10 runs (365 atoms): 582 to 1,491 s each on 16 vCPUs (Intel Xeon)."]}